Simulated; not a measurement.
{"formula": "Ca2CoZnC", "space_group": "P4/mmm", "property": "Bader charges", "method": {"name": "r²SCAN, with Bader's analysis of the density", "program": "our DFT code", "known_error": "In our tests on over 100 crystals, our DFT code's and VASP's mean charges of an element differed by 0.01 e in the median, and by about 0.3 e at most, in perchlorates, where our DFT code's match a calculation with all the electrons."}, "notes": ["A Bader charge is not an oxidation state: in a salt it's usually smaller, and in an alloy it also counts how the atoms share the space.", "Our own script averages the atoms' charges, and gives any maximum of the density on a bond between two like atoms of a non-metal or metalloid to those atoms.", "Electrons between the atoms, as in an electride, count as an atom's unless the density has a maximum there.", "The remaining notes are on the crystal's structure and ground state.", "r²SCAN puts the magnetic metals Cr, Fe and Co too low in energy beside many of their compounds, so one that has been made can seem unstable, most of all where that element is among its competing phases.", "r²SCAN can give a metal moments that are too large, or that the real one lacks, and can choose the wrong order."], "values": {"mean_charges_e": {"Ca": 1.36, "Co": -0.23, "Zn": -0.96, "C": -1.52}, "mean_basin_volumes_Å3": {"Ca": 13.9, "Co": 20.4, "Zn": 30.2, "C": 15.7}}, "structure": {"cell": {"a": 5.1, "c": 3.618}, "sites": [["Ca", "2e", 0, 0.5, 0.5], ["Co", "1a", 0, 0, 0], ["Zn", "1c", 0.5, 0.5, 0], ["C", "1b", 0, 0, 0.5]], "relaxed_in": "r²SCAN", "starting_structure": "a calculated one from the Alexandria database"}, "ground_state": {"method": "r²SCAN", "program": "our DFT code", "energy_above_hull_meV_per_atom": 122, "magnetic_order": "antiferromagnetic"}, "run_times": {"this_property": ["Our DFT code, r²SCAN single point with Bader charges (10 atoms, 480 k-points, spin-polarised): 30 s on 16 vCPUs (Intel Xeon)."]}}